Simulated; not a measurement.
{"formula": "Ti4MoCo3", "space_group": "P4/mmm", "property": "Bader charges", "method": {"name": "r²SCAN, with Bader's analysis of the density", "program": "our DFT code", "known_error": "In our tests on over 100 crystals, our DFT code's and VASP's mean charges of an element differed by 0.01 e in the median, and by about 0.3 e at most, in perchlorates, where our DFT code's match a calculation with all the electrons."}, "notes": ["Sites are numbered by element in the order of the structure's list, and are given only where an element's atoms differ by 0.05 e or more.", "A Bader charge is not an oxidation state: in a salt it's usually smaller, and in an alloy it also counts how the atoms share the space.", "Our own script averages the atoms' charges, and gives any maximum of the density on a bond between two like atoms of a non-metal or metalloid to those atoms.", "Electrons between the atoms, as in an electride, count as an atom's unless the density has a maximum there.", "The remaining notes are on the crystal's structure and ground state.", "r²SCAN puts the magnetic metals Cr, Fe and Co too low in energy beside many of their compounds, so one that has been made can seem unstable, most of all where that element is among its competing phases.", "r²SCAN can give a metal moments that are too large, or that the real one lacks, and can choose the wrong order."], "caution": "The crystal's structure or ground state is in some doubt; see the notes after the results.", "values": {"mean_charges_e": {"Ti": 1.26, "Mo": -1.16, "Co": -1.29}, "charges_of_unlike_sites_e": {"Ti1": 1.19, "Ti2": 1.33}, "mean_basin_volumes_Å3": {"Ti": 10.1, "Mo": 20.0, "Co": 17.1}}, "structure": {"cell": {"a": 3.033, "c": 12.147}, "sites": [["Ti", "2g", 0, 0, 0.1316], ["Ti", "2g", 0, 0, 0.3777], ["Mo", "1c", 0.5, 0.5, 0], ["Co", "1d", 0.5, 0.5, 0.5], ["Co", "2h", 0.5, 0.5, 0.2586]], "relaxed_in": "r²SCAN", "starting_structure": "a calculated one from the Alexandria database"}, "ground_state": {"method": "r²SCAN", "program": "our DFT code", "energy_above_hull_meV_per_atom": 30, "magnetic_order": "ferromagnetic", "kind_of_order_is_decided_in_this_method": false}, "notes_on_the_results": {"notes": ["The remaining notes are on the crystal's structure and ground state.", "The magnetic order is undecided, since the lowest states are too close to rank with confidence."]}, "run_times": {"this_property": ["Our DFT code, r²SCAN single point with Bader charges (8 atoms, 784 k-points, spin-polarised): 1.9 min on 4 vCPUs (AMD EPYC)."]}}